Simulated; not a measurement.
{"formula": "HfPd5In4", "space_group": "P4/mmm", "property": "orbital make-up of the electronic states", "method": {"name": "r²SCAN, with Löwdin's projections of the states", "program": "our DFT code", "known_error": "In our tests on 61 crystals, our DFT code and VASP agreed within 0.05 eV on a centre and 1 point on a share nine times in ten, but another choice of orbitals often changes a share by 10 to 60% of itself, and typically moves a centre by 0.1 eV, or by 0.3 for an early metal's d and 0.7 for a metal's p."}, "notes": ["Our DFT code projects the states on free atoms' orbitals, made orthogonal by Löwdin's method, and our own script averages over energy, so counts and shares are approximate.", "A shell's centre is the mean energy of the middle 80% of its filled states, over all its element's atoms, and its marks are the means around their 10% and 90% points. Its count includes its share of the bonds, so a formally empty shell has one too.", "Energies are from the Fermi level, and states are counted down to −12 eV, or −17 for Hf 5d, In 5s and In 5p. A shell may have gaps between its marks, so its centre is a mean and needn't be a level. Weight in a distant band can pull a mark far out, and the centre too.", "Densities of states are of both spins, and are converged to about 5%, except beside narrow peaks and in dips. Those at the Fermi level are averaged over about 0.1 eV, so beside a steep edge they take in its tail.", "The rest of the states lies in shells that aren't named, such as most elements' outer s, or in no orbital, as between the atoms. Most metals' empty p shells aren't projected on, so their neighbours' counts and shares take in part of that weight.", "These states are calculated without spin–orbit coupling, which would split Hf 5d and In 5p."], "values": {"filled_shells": {"Hf 5d": {"electrons_per_atom": 2.8, "centre_eV": -3.23, "lower_mark_eV": -5.5, "upper_mark_eV": -0.5}, "Pd 4d": {"electrons_per_atom": 9.3, "centre_eV": -3.5, "lower_mark_eV": -5.0, "upper_mark_eV": -2.0}, "In 5s": {"electrons_per_atom": 1.0, "centre_eV": -6.57, "lower_mark_eV": -8.9, "upper_mark_eV": -1.9}, "In 5p": {"electrons_per_atom": 2.1, "centre_eV": -3.75, "lower_mark_eV": -7.5, "upper_mark_eV": -0.6}}, "states_at_the_fermi_level_per_eV_per_atom": 0.36, "mean_states_per_eV_per_atom_in_ranges_from_the_fermi_level": {"−1.5 to 0 eV": 0.45, "−0.3 to 0 eV": 0.36, "0 to 0.3 eV": 0.32, "0 to 1.5 eV": 0.41}, "shares_at_the_fermi_level_percent": {"In 5p": 36, "Pd 4d": 27, "Hf 5d": 18, "In 5s": 10, "the rest": 10}, "states_at_the_fermi_level_per_eV_per_atom_of_its_element": {"Hf 5d": 0.65, "Pd 4d": 0.19, "In 5s": 0.086, "In 5p": 0.32}}, "structure": {"cell": {"a": 3.327, "c": 15.996}, "sites": [["Hf", "1a", 0, 0, 0], ["Pd", "1d", 0.5, 0.5, 0.5], ["Pd", "2h", 0.5, 0.5, 0.093], ["Pd", "2h", 0.5, 0.5, 0.3023], ["In", "2g", 0, 0, 0.2003], ["In", "2g", 0, 0, 0.4]], "relaxed_in": "r²SCAN", "starting_structure": "a calculated one from the Alexandria database"}, "ground_state": {"method": "r²SCAN", "program": "our DFT code", "energy_above_hull_meV_per_atom": 59, "magnetic_order": "none"}, "notes_on_the_results": {"notes": ["Within 1.5 eV of the Fermi level the density of states, per eV and atom and averaged over about 0.1 eV, is highest (0.54) at +1.00 eV. Within 1.5 eV of the Fermi level it is lowest (0.24) at +0.35 eV."]}, "run_times": {"this_property": ["Our DFT code, r²SCAN single point with density of states (10 atoms, 363 k-points, 2,000-point k-mesh for the density of states): 22 s on 16 vCPUs (AMD EPYC)."]}}